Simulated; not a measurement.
{"formula": "CuVO3", "space_group": "Im-3", "property": "a calculation that gave no result", "of": {"calculation": "a calculation of masses in HSE06", "settings": {"carriers": "both"}}, "method": {"name": "a calculation of masses in HSE06, for the crystal as relaxed in r²SCAN", "program": "dft"}, "notes": ["The remaining notes are on the crystal's structure and ground state.", "A real form can lie above another if it is made at high pressure or temperature. DFT can also misrank two forms, as r²SCAN puts rutile above anatase, and hcp Co above bcc.", "r²SCAN binds monovalent Cu in oxides too weakly against divalent Cu and the metal, by about 0.1 eV for each Cu atom in our test against measurement. So it makes Cu₂O unstable against CuO and Cu, though the real one is stable.", "Without a U, r²SCAN can turn an insulating oxide or halide with moments into a metal.", "r²SCAN can give a metal moments that are too large, or that the real one lacks, and can choose the wrong order."], "caution": "The crystal's structure or ground state is in some doubt; see the notes after the results.", "structure": {"cell": {"a": 7.217}, "sites": [["Cu", "2a", 0, 0, 0], ["Cu", "6b", 0, 0.5, 0.5], ["V", "8c", 0.25, 0.25, 0.25], ["O", "24g", 0, 0.1847, 0.3023]], "relaxed_in": "r²SCAN", "starting_structure": "a calculated one from the Materials Project"}, "ground_state": {"method": "r²SCAN", "program": "dft", "energy_above_hull_meV_per_atom": 75, "magnetic_order": "ferrimagnetic"}, "notes_on_the_results": {"notes": ["It was stopped before it finished.", "The remaining notes are on the crystal's structure and ground state.", "The crystal lies 75 meV per atom above another structure of this formula, one from the Materials Project in space group R-3."]}, "run_times": {"this_calculation": ["HSE06 single point with band energies, 392 runs (20 atoms, 5×5×5 k-mesh, spin-polarised): from 6.6 min (bands at 6 k-points) to 40 min (bands at 8 k-points) on 16 vCPUs, summing to 78 h."]}}